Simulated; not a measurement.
{"material": "amorphous SiO₂/largely crystalline HfO₂ with an oxide layer of 75% Ca and 25% La", "family": "dipole layers between amorphous silica and largely crystalline hafnia", "design": {"dopant": "La", "codopant": "Ca", "share": 75}, "added_cations_1e14_per_cm2": {"Ca": 5.44, "La": 1.81}, "method": "Learned potentials made this structure. NEP89 quenched the two films, and PET-MAD relaxed them, and then, with every mass set to 25 u, melted the middle of the stack at 5000 K, held it at 3200 K for 4.5 ps, cooled it to 1400 K in 9 ps and then to 100 K, and relaxed it. r²SCAN at 500 eV (PAW, Γ point, dipole correction) then relaxed it for up to 12 steps, towards 0.12 eV/Å. Atoms tagged 0 stayed where the potentials put them, and those tagged 2 moved as one body. The undoped stacks' and crystalline oxides' values were calculated beforehand in the DFT code, with the same PAW files. A threshold shift is the vacuum step of a blank, which is the same stack with a layer of HfO₂, less this stack's.", "check_against_measurements": "This method missed its check: for six elements, differences between mean shifts were 0.32 V off, where 0.25 was allowed and predicting no change gives 0.44. That supports a large change's direction, and not its size. The other quantities are unchecked. No measured shift was compared for Ca.", "limits": "There is no silicon channel, gate metal or fixed charge, and the layer was put at the interface by hand. The potentials have no explicit long-range electrostatics. PET-MAD's energies favour large dipoles more than r²SCAN's do, so it probably exaggerates differences between layers. The slab's free faces can set its gap. The melt's height is fixed by an assumed volume for each oxide, which the added thickness mostly repeats.", "note": "This is one small glass. Its step scatters from glass to glass by 0.6 to 1.2 V, depending on the layer, so only the mean of many is a prediction. A state's shares are as the DFT code divides it among the atoms, and another division would give other shares.", "zero_of_the_shifts": "The blank only adds HfO₂ to HfO₂, which should shift nothing, yet its vacuum step lies 0.26 ± 0.05 V from that of the stack with no layer, for an unknown cause. So the zero of these shifts is unsure by about that much, and those from the blank were mostly more negative than the measured ones.", "threshold_shift_of_all_cells_V": {"mean": -0.811, "standard_error": 0.077, "cells": 128, "mean_from_the_stack_with_no_layer": -0.547}, "r2SCAN": {"vacuum_step_hafnia_less_silica_eV": -1.301, "slab_gap_eV": 4.152, "highest_filled_state_shares": {"O": 0.93, "Si": 0.0, "Hf": 0.05, "Ca": 0.01, "La": 0.0}, "lowest_empty_state_shares": {"O": 0.41, "Si": 0.0, "Hf": 0.49, "Ca": 0.01, "La": 0.08}, "threshold_shift_V": -0.56, "largest_force_left_eV_per_angstrom": 0.108, "dopants": {"Ca": {"effective_coordination_number": 4.69, "oxygen_bond_angstrom": 2.338, "share_of_its_oxygens_on_Si": 0.38, "share_of_its_oxygens_on_Hf": 0.73}, "La": {"effective_coordination_number": 4.86, "oxygen_bond_angstrom": 2.415, "share_of_its_oxygens_on_Si": 0.21, "share_of_its_oxygens_on_Hf": 0.79}}, "Si_O_Si_bridges": 43, "oxygens_on_one_Si": 10, "O_O_bonds": 0}, "structure_from_the_learned_potentials": {"cell_angstrom": [10.5, 10.5, 29.0], "elements": "O O O O Si O Si O O O O O Si O O Si Si Si O Si Si O O O Si O Si O O Si O O O Si O O O O O Si Si O O Si O O O O O Si Si O O O O O O Si Si O Si O O O Si Si O O Si O O Si O Hf Hf O O O O O O O O O O O O Hf O O Hf Hf O O O Hf Hf O O Hf O Hf Hf O Hf Hf Hf Hf O O Hf O Hf O O O O O O O O O O Hf O O O O Hf Hf Hf Hf O O O O Hf O Hf O O Hf O O Ca Ca O Ca Ca O O O Ca La O Ca O O O O La", "tags": "01001111001000010100011011110001001000001110110010001011111100011010110121211222221112211222122211121112112111222212111121112122211212222221211111111111111111111", "positions_angstrom": [[7.958, 3.794, 7.718], [6.268, 8.79, 10.135], [5.118, 6.359, 5.418], [9.864, 5.05, 6.167], [3.152, 9.111, 9.656], [0.87, 3.51, 10.028], [2.189, 3.925, 10.947], [6.249, 10.277, 12.385], [9.252, 0.925, 7.87], [0.346, 1.408, 5.736], [5.221, 3.51, 12.335], [6.62, 9.999, 7.732], [1.799, 3.466, 8.68], [5.679, 4.941, 7.507], [5.818, 0.955, 5.559], [0.678, 9.566, 10.958], [1.825, 1.175, 6.414], [7.228, 9.657, 11.159], [1.164, 7.209, 6.625], [4.845, 2.131, 6.11], [5.746, 4.946, 5.874], [6.397, 3.672, 9.811], [5.223, 0.191, 14.714], [1.703, 10.051, 6.42], [0.328, 3.193, 12.98], [3.914, 7.235, 12.666], [8.963, 5.292, 11.82], [7.373, 4.981, 11.984], [5.318, 7.782, 7.748], [0.31, 5.913, 7.199], [3.46, 8.271, 6.073], [1.845, 3.171, 12.354], [8.858, 8.914, 8.898], [5.643, 9.071, 8.681], [3.666, 7.674, 10.152], [2.117, 8.838, 8.498], [7.311, 4.863, 5.409], [4.976, 3.59, 5.358], [1.847, 2.175, 7.702], [2.095, 8.552, 6.9], [9.563, 7.495, 9.55], [0.307, 9.747, 12.494], [7.885, 0.375, 10.259], [9.296, 1.217, 6.24], [9.45, 6.122, 13.125], [3.171, 3.568, 9.636], [4.357, 10.012, 8.999], [9.771, 6.56, 8.224], [9.04, 6.268, 10.519], [6.4, 3.652, 8.191], [5.002, 7.804, 6.148], [8.697, 2.614, 5.664], [0.35, 8.084, 10.389], [8.28, 0.032, 5.69], [10.498, 0.17, 10.002], [7.36, 1.636, 14.086], [5.182, 5.72, 10.853], [9.078, 0.011, 9.198], [6.68, 0.22, 13.949], [2.546, 5.471, 11.315], [6.719, 10.214, 6.095], [3.318, 1.574, 5.836], [5.481, 2.404, 7.62], [10.396, 1.681, 13.479], [0.496, 0.166, 13.818], [8.514, 4.124, 6.222], [2.353, 9.794, 10.913], [6.064, 8.851, 5.47], [6.01, 4.355, 11.254], [8.226, 8.671, 11.861], [1.253, 4.799, 7.931], [3.832, 6.478, 11.217], [6.286, 2.41, 21.818], [3.65, 9.782, 19.31], [7.751, 2.408, 23.211], [0.071, 0.658, 19.969], [10.483, 4.194, 19.897], [1.033, 5.91, 21.822], [1.034, 9.415, 21.818], [1.036, 2.414, 21.828], [9.009, 9.424, 21.621], [3.797, 7.664, 23.577], [4.659, 9.468, 17.671], [0.004, 8.09, 17.38], [10.474, 2.265, 17.901], [6.603, 4.156, 23.64], [3.76, 9.425, 21.622], [8.87, 9.084, 16.421], [7.446, 2.364, 18.859], [3.796, 4.162, 23.588], [5.173, 7.659, 22.112], [7.756, 5.907, 23.21], [5.685, 7.054, 15.122], [1.358, 7.663, 23.63], [9.012, 2.411, 21.629], [5.167, 0.661, 22.11], [10.38, 5.841, 18.586], [2.441, 8.076, 19.696], [4.57, 5.879, 17.884], [10.417, 0.663, 22.113], [5.183, 0.594, 19.983], [3.712, 6.66, 14.558], [0.512, 9.131, 19.12], [6.609, 7.658, 23.636], [3.512, 6.41, 19.563], [5.524, 8.978, 15.992], [7.756, 9.412, 23.207], [4.551, 2.443, 19.315], [10.236, 9.933, 15.057], [2.814, 1.2, 19.445], [2.506, 5.91, 23.207], [6.283, 9.41, 21.822], [2.504, 2.412, 23.216], [9.043, 4.162, 23.584], [5.311, 4.149, 20.063], [1.352, 0.66, 23.64], [1.949, 9.885, 18.041], [8.45, 0.637, 16.712], [10.26, 7.455, 19.978], [7.277, 4.124, 15.489], [9.043, 0.66, 23.586], [7.109, 8.313, 17.235], [5.076, 7.689, 19.983], [3.378, 4.51, 17.217], [6.6, 0.661, 23.636], [7.34, 9.432, 14.763], [3.794, 0.663, 23.584], [1.355, 4.164, 23.642], [10.421, 7.663, 22.109], [1.191, 2.441, 19.462], [10.384, 6.006, 14.975], [10.42, 4.16, 22.116], [10.062, 5.107, 16.75], [9.01, 5.913, 21.625], [9.048, 7.664, 23.578], [3.763, 5.908, 21.624], [2.504, 9.415, 23.206], [3.76, 2.415, 21.63], [5.168, 4.157, 22.116], [1.938, 5.842, 18.216], [6.284, 5.906, 21.825], [8.896, 1.167, 18.563], [3.726, 4.767, 15.256], [8.976, 9.597, 18.651], [5.51, 3.14, 14.506], [3.729, 9.863, 13.135], [3.699, 8.569, 15.152], [7.567, 7.395, 13.518], [7.694, 4.163, 20.024], [1.678, 6.838, 14.946], [2.78, 3.677, 19.112], [8.85, 7.254, 15.414], [7.08, 5.954, 16.681], [7.526, 8.015, 19.577], [8.258, 5.973, 18.731], [1.732, 9.072, 16.004], [9.754, 3.859, 11.942], [4.551, 2.913, 17.37], [2.041, 0.186, 14.211], [0.231, 4.031, 14.363], [8.9, 2.73, 15.593]]}, "structure_after_r2SCAN": {"cell_angstrom": [10.5, 10.5, 29.0], "elements": "O O O O Si O Si O O O O O Si O O Si Si Si O Si Si O O O Si O Si O O Si O O O Si O O O O O Si Si O O Si O O O O O Si Si O O O O O O Si Si O Si O O O Si Si O O Si O O Si O Hf Hf O O O O O O O O O O O O Hf O O Hf Hf O O O Hf Hf O O Hf O Hf Hf O Hf Hf Hf Hf O O Hf O Hf O O O O O O O O O O Hf O O O O Hf Hf Hf Hf O O O O Hf O Hf O O Hf O O Ca Ca O Ca Ca O O O Ca La O Ca O O O O La", "tags": "01001111001000010100011011110001001000001110110010001011111100011010110121211222221112211222122211121112112111222212111121112122211212222221211111111111111111111", "positions_angstrom": [[7.958, 3.794, 7.718], [6.275, 8.834, 10.144], [5.118, 6.359, 5.418], [9.864, 5.05, 6.167], [3.149, 9.126, 9.65], [0.864, 3.486, 10.017], [2.171, 3.982, 10.92], [6.162, 10.489, 12.292], [9.252, 0.925, 7.87], [0.346, 1.408, 5.736], [5.099, 3.53, 12.295], [6.62, 9.999, 7.732], [1.799, 3.466, 8.68], [5.679, 4.941, 7.507], [5.818, 0.955, 5.559], [0.656, 9.6, 10.965], [1.825, 1.175, 6.414], [7.175, 9.802, 11.134], [1.164, 7.209, 6.625], [4.845, 2.131, 6.11], [5.746, 4.946, 5.874], [6.374, 3.643, 9.804], [5.143, 0.565, 14.607], [1.703, 10.051, 6.42], [0.304, 3.407, 12.95], [3.905, 7.266, 12.58], [8.84, 5.409, 11.796], [7.293, 4.964, 11.953], [5.318, 7.782, 7.748], [0.31, 5.913, 7.199], [3.46, 8.271, 6.073], [1.831, 3.299, 12.358], [8.858, 8.914, 8.898], [5.643, 9.071, 8.681], [3.686, 7.69, 10.09], [2.117, 8.838, 8.498], [7.311, 4.863, 5.409], [4.976, 3.59, 5.358], [1.847, 2.175, 7.702], [2.095, 8.552, 6.9], [9.545, 7.521, 9.536], [0.332, 9.902, 12.495], [7.848, 0.458, 10.178], [9.296, 1.217, 6.24], [9.254, 6.274, 13.1], [3.166, 3.594, 9.63], [4.357, 10.012, 8.999], [9.771, 6.56, 8.224], [8.874, 6.391, 10.501], [6.4, 3.652, 8.191], [5.002, 7.804, 6.148], [8.697, 2.614, 5.664], [0.308, 8.101, 10.438], [8.28, 0.032, 5.69], [10.479, 0.18, 9.989], [7.306, 1.913, 13.936], [5.128, 5.698, 10.777], [9.063, 0.02, 9.188], [6.601, 0.51, 13.832], [2.474, 5.551, 11.215], [6.719, 10.214, 6.095], [3.318, 1.574, 5.836], [5.481, 2.404, 7.62], [10.291, 1.908, 13.395], [0.412, 0.418, 13.769], [8.514, 4.124, 6.222], [2.333, 9.813, 10.892], [6.064, 8.851, 5.47], [5.94, 4.338, 11.224], [8.204, 8.909, 11.906], [1.253, 4.799, 7.931], [3.808, 6.495, 11.154], [6.104, 2.73, 21.674], [3.476, 10.094, 19.174], [7.568, 2.727, 23.067], [-0.111, 0.985, 19.838], [10.322, 4.518, 19.758], [0.85, 6.23, 21.677], [0.851, 9.734, 21.674], [0.853, 2.733, 21.684], [8.826, 9.743, 21.476], [3.614, 7.984, 23.433], [4.441, 9.785, 17.504], [-0.134, 8.372, 17.29], [10.276, 2.587, 17.782], [6.421, 4.475, 23.496], [3.578, 9.744, 21.478], [8.735, 9.374, 16.324], [7.236, 2.64, 18.74], [3.613, 4.482, 23.444], [4.99, 7.978, 21.967], [7.573, 6.227, 23.066], [5.561, 7.355, 15.06], [1.176, 7.983, 23.486], [8.829, 2.731, 21.485], [4.984, 0.98, 21.966], [10.216, 6.157, 18.458], [2.269, 8.378, 19.544], [4.364, 6.181, 17.702], [10.235, 0.983, 21.969], [5.008, 0.901, 19.843], [3.616, 6.935, 14.479], [0.347, 9.438, 19.01], [6.426, 7.978, 23.492], [3.346, 6.705, 19.411], [5.386, 9.302, 15.868], [7.573, 9.732, 23.063], [4.386, 2.758, 19.161], [10.131, 10.206, 14.998], [2.657, 1.526, 19.301], [2.323, 6.23, 23.063], [6.1, 9.729, 21.677], [2.321, 2.731, 23.071], [8.86, 4.482, 23.44], [5.131, 4.479, 19.91], [1.169, 0.98, 23.495], [1.758, 10.228, 17.944], [8.29, 0.945, 16.595], [10.084, 7.754, 19.852], [7.143, 4.394, 15.408], [8.86, 0.979, 23.441], [6.947, 8.626, 17.128], [4.899, 7.999, 19.832], [3.174, 4.8, 17.06], [6.418, 0.98, 23.492], [7.214, 9.718, 14.672], [3.611, 0.983, 23.44], [1.172, 4.484, 23.498], [10.238, 7.983, 21.964], [1.024, 2.749, 19.329], [10.276, 6.288, 14.89], [10.237, 4.48, 21.972], [9.914, 5.385, 16.627], [8.828, 6.233, 21.48], [8.865, 7.984, 23.433], [3.58, 6.228, 21.48], [2.322, 9.735, 23.061], [3.578, 2.735, 21.485], [4.985, 4.476, 21.971], [1.762, 6.146, 18.089], [6.102, 6.226, 21.681], [8.712, 1.47, 18.441], [3.61, 5.03, 15.12], [8.816, 9.903, 18.523], [5.357, 3.324, 14.531], [3.612, 10.283, 13.061], [3.597, 8.904, 14.938], [7.43, 7.619, 13.479], [7.512, 4.458, 19.87], [1.574, 7.114, 14.887], [2.615, 3.992, 18.968], [8.738, 7.543, 15.323], [6.92, 6.232, 16.578], [7.378, 8.301, 19.46], [8.096, 6.272, 18.596], [1.657, 9.358, 15.935], [9.774, 4.076, 11.882], [4.363, 3.209, 17.211], [1.94, 0.535, 14.206], [0.218, 4.289, 14.304], [8.79, 3.02, 15.471]]}, "run_times": ["melt and quench of 2 cells with the learned potential PET-MAD, 64 runs (161 atoms): 1,942 to 5,912 s each on 4 vCPUs (AMD EPYC, Intel Xeon).", "r²SCAN relaxation, 128 runs (161 atoms): 113 to 760 s each on 16 vCPUs (AMD EPYC, Intel Xeon).", "HSE06 single point, 4 runs (161 atoms): 579 to 783 s each on 16 vCPUs (AMD EPYC, Intel Xeon)."]}